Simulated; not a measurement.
{"formula": "C6H9CdCl2N3S", "space_group": "P-1", "property": "orbital make-up of the electronic states", "method": {"name": "r²SCAN+rVV10, with Löwdin's projections of the states", "program": "our DFT code", "known_error": "In our tests on 61 crystals, our DFT code and VASP agreed within 0.05 eV on a centre and 1 point on a share nine times in ten, but another choice of orbitals often changes a share by 10 to 60% of itself, and typically moves a centre by 0.1 eV, or by 0.3 for an early metal's d and 0.7 for a metal's p."}, "notes": ["Our DFT code projects the states on free atoms' orbitals, made orthogonal by Löwdin's method, and our own script averages over energy, so counts and shares are approximate.", "A shell's centre is the mean energy of the middle 80% of its filled states, over all its element's atoms, and its marks are the means around their 10% and 90% points. Its count includes its share of the bonds, so a formally empty shell has one too.", "What a shell has below the lowest energy that is counted, as in the 2s bands of N, O and F, is left out, so its count can be short.", "In our tests against measurement (in arXiv:1505.05245 and arXiv:2007.11150), r²SCAN put the d states of Zn and Cd 1.6 to 3.2 eV too high.", "Energies are from the valence-band top, and states are counted down to −12 eV, or −17 for Cd 4d. A shell may have gaps between its marks, so its centre is a mean and needn't be a level. Weight in a distant band can pull a mark far out, and the centre too.", "The shares of the highest filled and the lowest empty state are means over any states that are degenerate with them. Those within 0.3 eV can differ, since a flatter band nearby can outweigh that state.", "The rest of the states lies in shells that aren't named, such as most elements' outer s, or in no orbital, as between the atoms. Most metals' empty p shells aren't projected on, so their neighbours' counts and shares take in part of that weight.", "The remaining notes are on the crystal's structure and ground state.", "In a crystal of molecules, the gap in r²SCAN+rVV10 was typically 35 to 45% narrower than by G₀W₀ in our tests."], "values": {"filled_shells": {"Cd 4d": {"electrons_per_atom": 10.0, "centre_eV": -6.62, "lower_mark_eV": -6.9, "upper_mark_eV": -5.8}, "C 2p": {"electrons_per_atom": 2.7, "centre_eV": -4.6, "lower_mark_eV": -8.3, "upper_mark_eV": -1.1}, "N 2p": {"electrons_per_atom": 3.5, "centre_eV": -5.28, "lower_mark_eV": -9.9, "upper_mark_eV": -0.6}, "H 1s": {"electrons_per_atom": 0.6, "centre_eV": -5.17, "lower_mark_eV": -9.1, "upper_mark_eV": -2.8}, "S 3p": {"electrons_per_atom": 4.4, "centre_eV": -1.44, "lower_mark_eV": -5.1, "upper_mark_eV": -0.1}, "Cl 3p": {"electrons_per_atom": 5.7, "centre_eV": -1.26, "lower_mark_eV": -2.9, "upper_mark_eV": -0.5}}, "shares_within_0.3_eV_of_the_valence_band_top_percent": {"S 3p": 50, "Cl 3p": 16, "N 2p": 14, "C 2p": 14, "Cd 4d": 3, "H 1s": 1, "the rest": 3}, "shares_within_0.3_eV_of_the_conduction_band_bottom_percent": {"C 2p": 56, "N 2p": 23, "S 3p": 11, "H 1s": 3, "the rest": 6}, "shares_of_the_highest_filled_state_percent": {"S 3p": 67, "C 2p": 11, "N 2p": 9, "Cl 3p": 9, "Cd 4d": 1, "H 1s": 1, "the rest": 1}, "shares_of_the_lowest_empty_state_percent": {"C 2p": 55, "N 2p": 22, "S 3p": 11, "H 1s": 4, "the rest": 8}}, "structure": {"cell": {"a": 7.62, "b": 8.634, "c": 8.714, "alpha": 89.52, "beta": 110.79, "gamma": 103.81}, "sites": [["Cd", "2i", 0.2157, 0.0948, 0.1886], ["C", "2i", 0.2068, 0.3845, 0.7794], ["C", "2i", 0.2345, 0.3836, 0.6198], ["C", "2i", 0.2369, 0.5052, 0.5181], ["C", "2i", 0.2588, 0.4454, 0.3776], ["C", "2i", 0.2689, 0.5285, 0.2302], ["C", "2i", 0.2672, 0.1021, 0.587], ["N", "2i", 0.2553, 0.2548, 0.5391], ["N", "2i", 0.2684, 0.2947, 0.3903], ["N", "2i", 0.3132, 0.0806, 0.7446], ["H", "2i", 0.0987, 0.279, 0.7872], ["H", "2i", 0.1238, 0.5142, 0.1374], ["H", "2i", 0.1599, 0.4914, 0.7935], ["H", "2i", 0.2264, 0.6239, 0.5439], ["H", "2i", 0.3315, 0.6567, 0.2622], ["H", "2i", 0.329, 0.9707, 0.7822], ["H", "2i", 0.3593, 0.1689, 0.8369], ["H", "2i", 0.3412, 0.3911, 0.8844], ["H", "2i", 0.3538, 0.4794, 0.1747], ["S", "2i", 0.2242, 0.947, 0.4496], ["Cl", "2i", 0.0942, 0.8318, 0.993], ["Cl", "2i", 0.5061, 0.2202, 0.1226]], "relaxed_in": "r²SCAN+rVV10", "starting_structure": "a measured one from the Crystallography Open Database"}, "ground_state": {"method": "r²SCAN+rVV10", "program": "our DFT code", "energy_above_hull_meV_per_atom": 221, "magnetic_order": "none"}, "run_times": {"this_property": ["Our DFT code, r²SCAN+rVV10 single point with density of states (44 atoms, 36 k-points, 392-point k-mesh for the density of states): 2.2 min on 16 vCPUs (Intel Xeon)."]}}